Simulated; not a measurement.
{"formula": "BaGaAlO4", "space_group": "C2", "property": "relaxed structure and formation energy", "method": {"name": "r²SCAN", "program": "dft", "known_error": "On oxides and halides in our tests, it missed measured formation enthalpies by 0.07 eV per atom and volumes by 1% on average. Its competing phases and elements may have used one too. Put on one zero, their energies agreed within 0.13 meV per atom in nine of ten, but about one magnetic run in fifty ended in another state."}, "notes": ["A learned potential took the relaxation's first steps, and DFT finished it. No distortion of lower symmetry was looked for, except any that an order of spins or orbitals brings, so the crystal may be unstable against one.", "The hull is built from a list of measured and predicted phases of these elements, in the same method. Most of those were relaxed by a learned potential and then loosely by DFT, which in a few left the potential's cell as it was.", "A label such as O1 counts that element's sites, in the structure's order.", "The formation energy is relative to bcc Ba, α-Ga, fcc Al and O₂ molecules.", "Our list of phases has no other structure of this formula, so none was compared.", "The gap in r²SCAN is typically 20 to 30% too narrow, by our tests."], "caution": "Some of these results are doubtful; see the notes after them.", "values": {"formation_energy_eV_per_atom": -2.876, "energy_above_hull_meV_per_atom": 14, "cohesive_energy_eV_per_atom": 5.71, "band_gap_eV": 4.3, "gap_is_direct": true, "least_direct_gap_eV": 4.3, "density_g_per_cm3": 4.6, "volume_Å3_per_atom": 15.36, "magnetic_order": "none", "dimensions_of_bonding": 3, "is_polar": true, "nearest_neighbours_Å": {"Al–O": 1.75, "Ga–O": 1.82, "Ba–O": 2.66}, "neighbours": {"Ba": "8 O (7 at 2.66 to 3.04 and 1 at 3.45 Å), 3 Al (1 at 3.38, 1 at 3.46 and 1 at 3.56 Å) and 2 Ga at 3.46 and 3.49 Å [2 more O at 3.66 to 3.77 Å]", "Ga": "4 O (1 at 1.82, 2 at 1.84 and 1 at 1.85 Å) [GaO₄ tetrahedron, angles 100 to 118°]", "Al": "4 O (1 at 1.75 and 3 at 1.76 Å) [AlO₄ tetrahedron, angles 103 to 113°]", "O1 and O5": "2 Al at 1.75 to 1.76 Å (129 to 136° apart) and 2 Ba at 2.78 to 3.04 Å", "O2": "2 Ga at 1.85 Å (118° apart) and 2 Ba at 2.77 Å", "O3": "1 Al at 1.76 Å, 1 Ga at 1.84 Å (Al–O–Ga 151°) and 3 Ba (1 at 2.72, 1 at 3.02 and 1 at 3.45 Å)", "O4": "2 Ga at 1.82 and 1.84 Å (124° apart) and 1 Ba at 2.66 Å"}, "shortest_distances_of_other_pairs_Å": {"Ga–Ga": 3.16, "Al–Al": 3.18, "Ga–Al": 3.49}, "lowest_mixture_of_other_formulas": [{"formula": "BaAl2O4", "space_group": "P6_3", "share_of_atoms": 0.5, "formation_energy_eV_per_atom": -3.326, "structure_is_from": "the Materials Project"}, {"formula": "BaGa2O4", "space_group": "Cmc2_1", "share_of_atoms": 0.5, "formation_energy_eV_per_atom": -2.454, "structure_is_by_analogy": true}], "energy_above_that_mixture_meV_per_atom": 14}, "structure": {"cell": {"a": 9.174, "b": 5.258, "c": 8.92, "beta": 91.87}, "sites": [["Ba", "4c", 0.008, 0, 0.2401], ["Ga", "4c", 0.1655, 0.4706, 0.5552], ["Al", "4c", 0.1669, 0.5218, 0.9451], ["O", "2a", 0, 0.6474, 0], ["O", "2b", 0, 0.2889, 0.5], ["O", "4c", 0.1657, 0.5812, 0.7508], ["O", "4c", 0.1794, 0.7488, 0.4356], ["O", "4c", 0.1829, 0.1938, 0.9804]], "relaxed_in": "r²SCAN", "before_relaxation": {"source": "a calculated one from the Materials Project", "space_group": "C2", "cell": {"a": 9.295, "b": 5.305, "c": 9.091, "beta": 91}, "sites": [["Ba", "4c", 0.0004, 0, 0.2463], ["Ga", "4c", 0.1651, 0.5035, 0.5524], ["Al", "4c", 0.1657, 0.5082, 0.9472], ["O", "2a", 0, 0.6424, 0], ["O", "2b", 0, 0.3267, 0.5], ["O", "4c", 0.1581, 0.5382, 0.7539], ["O", "4c", 0.1661, 0.8323, 0.4839], ["O", "4c", 0.1824, 0.1823, 0.9889]]}}, "notes_on_the_results": {"notes": ["The crystal's relaxation moved far from the starting structure.", "Through its 8 O, Ba shares a face with 1 Ba, edges with 2 Ga and 3 Al, and corners with 7 Ba, 3 Ga and 3 Al. Through its 4 O, Ga shares edges with 2 Ba, and corners with 3 Ba, 3 Ga (Ga–O–Ga 118 to 124°) and 1 Al. Through its 4 O, Al shares edges with 3 Ba, and corners with 3 Ba, 1 Ga and 3 Al (Al–O–Al 129 to 136°).", "No moments survive from a start with parallel spins.", "The band gap is direct, at Γ."]}, "run_times": {"relaxation_and_ground_state": ["The learned potential PET-MAD, first guess at the structure, which DFT may not use (14 atoms): 11 s on 4 vCPUs (AMD EPYC).", "r²SCAN single point (14 atoms, 50 k-points, spin-polarised): 10 s on 16 vCPUs (AMD EPYC).", "r²SCAN single point (14 atoms, 180 k-points): 30 s on 4 vCPUs (Intel Xeon Platinum 8488C).", "r²SCAN relaxation (14 atoms, 50 k-points, 7 steps): 20 s on 4 vCPUs (Intel Xeon 6975P-C).", "r²SCAN single point with band energies (14 atoms, 50 k-points, bands at 78 k-points): 11 s on 16 vCPUs (Intel Xeon).", "r²SCAN single point with band energies (14 atoms, 50 k-points, bands at 5 k-points): 3 s on one H100 GPU.", "Together these used 9.7 vCPU-minutes and 3 s of an H100."]}}